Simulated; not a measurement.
{"formula": "LiAgCu2O2", "space_group": "Ibam", "property": "effective masses", "method": {"name": "r²SCAN without spin–orbit coupling or phonons, as the bare bands' conductivity masses, averaged over each edge's carriers at 300 K", "program": "The DFT code and BoltzTraP2 26.3.1"}, "notes": ["A carrier's mass is the harmonic mean over directions.", "The distance to the next band is the least at one k-point, among the states within 0.1 eV of the edge.", "Coordinates of k are in the reciprocal axes of the conventional cell.", "The remaining notes are on the crystal's structure and ground state.", "r²SCAN binds monovalent Cu in oxides too weakly against divalent Cu and the metal, by about 0.1 eV for each Cu atom in our test against measurement. So it makes Cu₂O unstable against CuO and Cu, though the real one is stable.", "r²SCAN puts Cu's and Ag's filled d levels too high, so such a compound's gap is typically 0.8 to 1.5 eV too narrow, and can close."], "caution": "Some of these results are doubtful; see the notes after them.", "values": {"electron_mass_mₑ": 1.1, "electron_masses_by_direction_mₑ": {"along c": 0.87, "along a": 1.1, "along b": 1.4}, "electron_density_of_states_mass_mₑ": 1.7, "effective_density_of_conduction_states_at_300_K_per_cm3": 5.4e+19, "conduction_bottom_at": "near k = (0, 0.25, 0)", "distance_to_the_next_conduction_band_eV": 0.04, "hole_mass_mₑ": 1.4, "hole_masses_by_direction_mₑ": {"along c": 0.63, "along a": 1.9, "along b": 15}, "hole_density_of_states_mass_mₑ": 2.4, "effective_density_of_valence_states_at_300_K_per_cm3": 9.2e+19, "valence_top_at": "zone-boundary point k = (0, 1, 0)", "distance_to_the_next_valence_band_eV": 0.1}, "structure": {"cell": {"a": 6.04, "b": 8.94, "c": 5.358}, "sites": [["Li", "4a", 0, 0, 0.25], ["Ag", "4d", 0.5, 0, 0], ["Cu", "8e", 0.25, 0.25, 0.25], ["O", "8j", 0.1759, 0.1168, 0]], "relaxed_in": "r²SCAN", "starting_structure": "a calculated one from the Open Quantum Materials Database"}, "ground_state": {"method": "r²SCAN", "program": "dft", "energy_above_hull_meV_per_atom": 78, "magnetic_order": "none"}, "notes_on_the_results": {"notes": ["The gap of these bands, 1.19 eV, is well under HSE06's with spin–orbit coupling, 2.14, so their edges may be other states than the real ones, or have other shapes."], "on_the_method": {"known_error": "These bands' gap is far from HSE06's, which our tests don't cover, and a light band's mass can then be off by a factor of two or more."}}, "run_times": {"this_property": ["r²SCAN single point with band energies, 3 runs (12 atoms, 72 k-points): from 10 s (bands at 1 k-point) to 16 s (bands at 72 k-points) on 4 vCPUs (Intel Xeon), summing to 39 s.", "r²SCAN single point with band energies, 4 runs (12 atoms, 72 k-points): from 10 s (bands at 194 k-points) to 16 s (bands at 320 k-points) on 16 vCPUs (Intel Xeon), summing to 53 s.", "BoltzTraP2, band interpolation and Boltzmann transport (12 atoms, 5 bands, 537 irreducible k-points): 38 s on 4 vCPUs (AMD EPYC).", "Together these used 19 vCPU-minutes."]}}